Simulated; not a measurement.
{"formula": "Ca3AuIn3Si2", "space_group": "P-62m", "property": "orbital make-up of the electronic states", "method": {"name": "r²SCAN, with Löwdin's projections of the states", "program": "our DFT code", "known_error": "In our tests on 61 crystals, our DFT code and VASP agreed within 0.05 eV on a centre and 1 point on a share nine times in ten, but another choice of orbitals often changes a share by 10 to 60% of itself, and typically moves a centre by 0.1 eV, or by 0.3 for an early metal's d and 0.7 for a metal's p."}, "notes": ["Our DFT code projects the states on free atoms' orbitals, made orthogonal by Löwdin's method, and our own script averages over energy, so counts and shares are approximate.", "A shell's centre is the mean energy of the middle 80% of its filled states, over all its element's atoms, and its marks are the means around their 10% and 90% points. Its count includes its share of the bonds, so a formally empty shell has one too.", "Energies are from the Fermi level, and states are counted down to −12 eV, or −17 for In 5s, In 5p and Si 3p. A shell may have gaps between its marks, so its centre is a mean and needn't be a level. Weight in a distant band can pull a mark far out, and the centre too.", "Densities of states are of both spins, and are converged to about 5%, except beside narrow peaks and in dips. Those at the Fermi level are averaged over about 0.1 eV, so beside a steep edge they take in its tail.", "The rest of the states lies in shells that aren't named, such as most elements' outer s, or in no orbital, as between the atoms. Most metals' empty p shells aren't projected on, so their neighbours' counts and shares take in part of that weight.", "The empty d shell of Ca is projected on for the shares, and not for the counts.", "The d shell of Ca is wide enough to take in part of the neighbours' states, so its weight at the Fermi level can be too high.", "These states are calculated without spin–orbit coupling, which would split Au 5d and In 5p."], "structure": {"cell": {"a": 7.311, "c": 4.481}, "sites": [["Ca", "3f", 0.4177, 0, 0], ["Au", "1a", 0, 0, 0], ["In", "3g", 0.7474, 0, 0.5], ["Si", "2d", "1/3", "2/3", 0.5]], "relaxed_in": "r²SCAN", "starting_structure": "a calculated one from the Alexandria database"}, "values": {"filled_shells": {"Au 5d": {"electrons_per_atom": 9.6, "centre_eV": -5.22, "lower_mark_eV": -6.0, "upper_mark_eV": -4.4}, "In 5s": {"electrons_per_atom": 1.2, "centre_eV": -6.11, "lower_mark_eV": -9.1, "upper_mark_eV": -1.8}, "In 5p": {"electrons_per_atom": 2.5, "centre_eV": -3.34, "lower_mark_eV": -7.8, "upper_mark_eV": -0.8}, "Si 3p": {"electrons_per_atom": 3.6, "centre_eV": -2.45, "lower_mark_eV": -5.5, "upper_mark_eV": -1.0}}, "states_at_the_fermi_level_per_eV_per_atom": 0.15, "mean_states_per_eV_per_atom_in_ranges_from_the_fermi_level": {"−1.5 to 0 eV": 0.38, "−0.3 to 0 eV": 0.16, "0 to 0.3 eV": 0.16, "0 to 1.5 eV": 0.36}, "shares_at_the_fermi_level_percent": {"In 5p": 25, "In 5s": 19, "Ca 3d": 19, "Si 3p": 19, "Au 5d": 5, "the rest": 13}, "states_at_the_fermi_level_per_eV_per_atom_of_its_element": {"Ca 3d": 0.085, "Au 5d": 0.069, "In 5s": 0.087, "In 5p": 0.12, "Si 3p": 0.13}}, "ground_state": {"method": "r²SCAN", "program": "our DFT code", "energy_above_hull_meV_per_atom": 61, "magnetic_order": "none"}, "notes_on_the_results": {"notes": ["Within 1.5 eV of the Fermi level the density of states, per eV and atom and averaged over about 0.1 eV, is highest (0.71) at −1.25 eV. It stays above half of that from −2.98 to −0.73 eV, which reaches beyond those 1.5 eV. Within 1.5 eV of the Fermi level it is lowest (0.15) at −0.30 eV."]}, "run_times": {"this_property": ["Our DFT code, r²SCAN single point with density of states, 2 runs (9 atoms, 288 k-points, 1,815-point k-mesh for the density of states): 19 to 23 s each on 16 vCPUs (AMD EPYC).", "Of these, the runs added for the analysis of the shells (methods run: r²SCAN) used 5.1 vCPU-minutes.", "Of these, the runs added for the analysis of the Fermi level (methods run: r²SCAN) used 6.1 vCPU-minutes.", "A calculation may also rest on runs that weren't added for it."]}}